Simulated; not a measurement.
{"formula": "CrMnIr6", "space_group": "P-6m2", "property": "Bader charges", "method": {"name": "r²SCAN, with Bader's analysis of the density", "program": "our DFT code", "known_error": "In our tests on over 100 crystals, our DFT code's and VASP's mean charges of an element differed by 0.01 e in the median, and by about 0.3 e at most, in perchlorates, where our DFT code's match a calculation with all the electrons."}, "notes": ["A Bader charge is not an oxidation state: in a salt it's usually smaller, and in an alloy it also counts how the atoms share the space.", "Our own script averages the atoms' charges, and gives any maximum of the density on a bond between two like atoms of a non-metal or metalloid to those atoms.", "Electrons between the atoms, as in an electride, count as an atom's unless the density has a maximum there.", "The values leave out spin–orbit coupling.", "The remaining notes are on the crystal's structure and ground state.", "r²SCAN puts the magnetic metals Cr, Fe and Co too low in energy beside many of their compounds, so one that has been made can seem unstable, most of all where that element is among its competing phases.", "r²SCAN can give a metal moments that are too large, or that the real one lacks, and can choose the wrong order."], "values": {"mean_charges_e": {"Cr": 1.12, "Mn": 0.99, "Ir": -0.35}, "mean_basin_volumes_Å3": {"Cr": 8.8, "Mn": 8.8, "Ir": 15.4}}, "structure": {"cell": {"a": 5.429, "c": 4.32}, "sites": [["Cr", "1a", 0, 0, 0], ["Mn", "1d", "1/3", "2/3", 0.5], ["Ir", "3j", 0.4987, 0.5013, 0], ["Ir", "3k", 0.8352, 0.1648, 0.5]], "relaxed_in": "r²SCAN", "starting_structure": "a calculated one from the Open Quantum Materials Database"}, "ground_state": {"method": "r²SCAN", "program": "our DFT code", "energy_above_hull_meV_per_atom": 46, "magnetic_order": "ferrimagnetic"}, "run_times": {"this_property": ["Our DFT code, r²SCAN single point with Bader charges (32 atoms, 432 k-points, spin-polarised): 31 min on 16 vCPUs (AMD EPYC)."]}}